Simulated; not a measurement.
{"formula": "Rb4NpO6", "space_group": "R-3c", "property": "band gap", "method": {"name": "HSE06, without phonons or spin–orbit coupling", "program": "dft", "known_error": "We have no test on such magnets, and in our tests on 44 magnetic insulators of 3d metals HSE06 missed the measured gap by 0.7 eV on average."}, "notes": ["Spin–orbit coupling, which is left out, may narrow this gap, as it does those of UO₃'s forms by 0.4 to 1.0 eV (Wei et al., 2025).", "Without it, HSE06's gaps for four of those are 0.3 to 1.3 eV wider than the measured ones.", "HSE06 with spin–orbit coupling isn't set up here for magnets.", "Coordinates of k are in the reciprocal axes of the conventional cell.", "The remaining notes are on the crystal's structure and ground state.", "r²SCAN can choose the wrong magnetic order, or give one to a crystal that really has none."], "caution": "The crystal's structure or ground state is in some doubt; see the notes after the results.", "values": {"band_gap_eV": 1.35, "gap_type": "indirect, but nearly direct", "valence_top_at": "zone-boundary point k = (0, 0.5, 1)", "conduction_bottom_at": "zone-boundary point k = (0.5, 0, 0.5)", "least_direct_gap_eV": 1.36, "least_direct_gap_at": "zone-boundary point k = (0.5, 0, 0.5)", "band_gap_with_spin_orbit_eV": null, "sizes_of_the_largest_moments_within_atomic_spheres_μB": {"O": 0.15}}, "structure": {"cell": {"a": 10.69, "c": 13.891}, "sites": [["Rb", "6a", 0, 0, 0.25], ["Rb", "18e", 0.3503, 0, 0.25], ["Np", "6b", 0, 0, 0], ["O", "36f", 0.0119, 0.1545, 0.4142]], "relaxed_in": "r²SCAN", "starting_structure": "a calculated one from the Alexandria database"}, "ground_state": {"method": "r²SCAN", "program": "dft", "energy_above_hull_meV_per_atom": 83, "band_gap_eV": 0.44, "magnetic_order": "antiferromagnetic"}, "notes_on_the_results": {"notes": ["The remaining notes are on the crystal's structure and ground state.", "Each spin is spread over several atoms or lies between them. The spin density's absolute value adds up to 1.24 μB per formula unit, and the moments within atomic spheres, without their signs, to 0.84. The state that counts as parallel spins has a net moment of 1.00 μB per formula unit.", "A further run with spin–orbit coupling ended with markedly other moments than the ground state's, which may or may not be the coupling's doing."]}, "run_times": {"this_property": ["HSE06 single point with band energies (22 atoms, 3×3×3 k-mesh, bands at 3 k-points, spin-polarised): 8.4 min on 16 vCPUs (Intel Xeon)."]}}